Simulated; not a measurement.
{"formula": "Zn2Si2AsP3", "space_group": "C2", "property": "point defect", "of": {"defect": "P vacancy", "site": ["P", "2b", 0, 0.7427, 0.5]}, "method": {"name": "DD-RSH-CAM supercell at one k-point, with the atoms held where r²SCAN left them after a search in PBEsol, and corrected for its size", "program": "VASP 6.6.1, with our DFT code for the band gap and the permittivities, and pydefect 0.10.1 for the correction", "known_error": "Seven anion vacancies' levels were 0.2 eV from measured ones on average."}, "notes": ["The remaining notes are on the crystal's structure and ground state.", "The gap in r²SCAN is typically 20 to 30% too narrow, by our tests."], "caution": "Some of these results are doubtful; see the notes after them.", "values": {"host_band_gap_eV": 1.93, "stable_charges": [1, 0, -1], "transition_levels": [{"charges": "+1/0", "above_valence_band_eV": 0.79, "below_conduction_band_eV": 1.14}, {"charges": "0/-1", "above_valence_band_eV": 0.87, "below_conduction_band_eV": 1.06}]}, "structure": {"cell": {"a": 11.867, "b": 5.424, "c": 5.443, "beta": 116.99}, "sites": [["Zn", "4c", 0.1287, 0, 0.8704], ["Si", "4c", 0.1269, 0.5136, 0.3824], ["As", "2a", 0, 0.2698, 0], ["P", "2b", 0, 0.7427, 0.5], ["P", "4c", 0.2499, 0.7595, 0.268]], "relaxed_in": "r²SCAN", "starting_structure": "a calculated one from the Materials Project"}, "ground_state": {"method": "r²SCAN", "program": "our DFT code", "energy_above_hull_meV_per_atom": 4, "magnetic_order": "none"}, "notes_on_the_results": {"notes": ["Charges from +3 to −3 were calculated, in a supercell of 48 atoms whose images lie 10.1 Å apart. There, at one k-point, VASP relaxed 20 defect structures with PBEsol, and then, with r²SCAN, the best at each charge that the defect held. A relaxation stops, often at its first step in the second functional, once it is predicted to gain under 4 meV more in the first or 8 meV in the second, and that gain is counted. One that runs out of steps may have up to 50 meV left. The size correction (after Kumagai and Oba) uses a static permittivity of 11.5 to 11.6 by axis. Of two sites it is on the one that is lowest at a charge of +3, by 0.06 eV in PBEsol. Its other charges were started only there, and on another site its levels may differ.", "VASP then ran DD-RSH-CAM on six of the defect's structures and on the perfect cell, with the atoms held. Those are the states that were stable in r²SCAN or might become so, and the hybrid hasn't tested any other charge. The valence-band top is the perfect cell's highest level, moved by r²SCAN's step from its k-point to the true top, and the gap of 1.9 eV is DD-RSH-CAM's by our DFT code. DD-RSH-CAM's share of exact exchange falls from 100% at short range to 10% at long range, which is the inverse of the crystal's electronic permittivity, and is half way between at 0.4 Å.", "As the Fermi level rises through the gap, the defect's charge goes from +1 to 0, then −1. (+1/0) lies 0.79 eV above the valence-band top and 1.14 eV below the conduction-band bottom. (0/−1) lies 0.87 eV above the valence-band top and 1.06 eV below the conduction-band bottom.", "Counting from the valence-band top, the study from r²SCAN's energies, in HSE06's gap of 1.9 eV, has (+1/0) at 0.91 eV; (0/−1) at 1.05 eV. That puts (+1/0) 0.99 eV and (0/−1) 0.85 eV below HSE06's conduction-band bottom.", "At a charge of +1, its 2 nearest Si (at first 2.26 Å away) move about 0.15 Å inwards, and its 2 nearest Zn (at first 2.36 Å away) move about 0.3 Å outwards. At a charge of 0, with one unpaired electron and 46% of the atoms' spin on two Si, its 2 nearest Si (at first 2.26 Å away) move about 0.2 Å inwards, and its 2 nearest Zn (at first 2.36 Å away) move about 0.1 Å outwards. At a charge of −1, its 2 nearest Si (at first 2.26 Å away) move about 0.2 Å inwards, and its 2 nearest Zn (at first 2.36 Å away) move about 0.5 Å inwards.", "The charge 0 is stable by only 0.04 eV, which is within this method's error, so it may not be stable at all."]}, "run_times": {"this_property": ["Our DFT code, r²SCAN DFPT permittivity and Born charges with their ground state (8 atoms, 128 k-points, 320-point k-mesh for the field's response in a reduced basis): 3.3 min on 16 vCPUs (Intel Xeon).", "Our DFT code, RPA@r²SCAN dielectric matrix at one q-point with its ground state (8 atoms, 4 k-points, 651 empty bands, 150 eV screening cutoff): 17 s on 16 vCPUs (Intel Xeon).", "Our DFT code, DD-RSH-CAM single point (8 atoms, 5×5×5 k-mesh): 2.0 min on 16 vCPUs (Intel Xeon).", "Our DFT code, DD-RSH-CAM's screened stand-in single point with band energies (8 atoms, 5×5×5 k-mesh, bands at 3 k-points): 3.4 min on 16 vCPUs (Intel Xeon).", "Our DFT code, r²SCAN single point (8 atoms, 60 k-points): 5 s on 4 vCPUs (Intel Xeon).", "Our DFT code, HSE06 single point with band energies (8 atoms, 5×5×5 k-mesh, bands at 3 k-points): 59 s on 16 vCPUs (Intel Xeon).", "Our DFT code, r²SCAN single point with band energies (8 atoms, 128 k-points, bands at 4 k-points): 8 s on 4 vCPUs (Intel Xeon).", "Our DFT code, r²SCAN DFPT Γ-point phonons, permittivity and Born charges with their ground state (8 atoms, 128 k-points, 320-point k-mesh for the field's response in a reduced basis): 3.0 min on 16 vCPUs (Intel Xeon).", "pydefect, finite-size charge corrections, 28 runs: 2 to 3 s each on 4 vCPUs (AMD EPYC), summing to 66 s.", "Its runs, timed or not, include those on the perfect crystal, and the semilocal search for the defect's structures."]}}